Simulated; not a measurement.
{"material": "amorphous SiO₂/largely crystalline HfO₂ with an oxide layer of 50% Ba and 50% Tl", "family": "dipole layers between amorphous silica and largely crystalline hafnia", "design": {"dopant": "Tl", "codopant": "Ba", "share": 50}, "added_cations_1e14_per_cm2": {"Ba": 3.63, "Tl": 3.63}, "method": "Learned potentials made this structure. NEP89 quenched the two films, and PET-MAD relaxed them, and then, with every mass set to 25 u, melted the middle of the stack at 5000 K, held it at 3200 K for 4.5 ps, cooled it to 1400 K in 9 ps and then to 100 K, and relaxed it. r²SCAN at 500 eV (PAW, Γ point, dipole correction) then relaxed it for up to 12 steps, towards 0.12 eV/Å. Atoms tagged 0 stayed where the potentials put them, and those tagged 2 moved as one body. The undoped stacks' and crystalline oxides' values were calculated beforehand in the DFT code, with the same PAW files. A threshold shift is the vacuum step of a blank, which is the same stack with a layer of HfO₂, less this stack's.", "check_against_measurements": "This method missed its check: for six elements, differences between mean shifts were 0.32 V off, where 0.25 was allowed and predicting no change gives 0.44. That supports a large change's direction, and not its size. The other quantities are unchecked. No measured shift was compared for Ba. No measured shift was compared for Tl.", "limits": "There is no silicon channel, gate metal or fixed charge, and the layer was put at the interface by hand. The potentials have no explicit long-range electrostatics. PET-MAD's energies favour large dipoles more than r²SCAN's do, so it probably exaggerates differences between layers. The slab's free faces can set its gap. The melt's height is fixed by an assumed volume for each oxide, which the added thickness mostly repeats.", "note": "This is one small glass. Its step scatters from glass to glass by 0.6 to 1.2 V, depending on the layer, so only the mean of many is a prediction. A state's shares are as the DFT code divides it among the atoms, and another division would give other shares.", "zero_of_the_shifts": "The blank only adds HfO₂ to HfO₂, which should shift nothing, yet its vacuum step lies 0.26 ± 0.05 V from that of the stack with no layer, for an unknown cause. So the zero of these shifts is unsure by about that much, and those from the blank were mostly more negative than the measured ones.", "threshold_shift_of_all_cells_V": {"mean": -1.198, "standard_error": 0.087, "cells": 123, "mean_from_the_stack_with_no_layer": -0.944}, "r2SCAN": {"vacuum_step_hafnia_less_silica_eV": -0.621, "slab_gap_eV": 3.67, "highest_filled_state_shares": {"O": 0.58, "Si": 0.01, "Hf": 0.02, "Tl": 0.37, "Ba": 0.01}, "lowest_empty_state_shares": {"O": 0.35, "Si": 0.01, "Hf": 0.04, "Tl": 0.53, "Ba": 0.07}, "threshold_shift_V": -0.793, "largest_force_left_eV_per_angstrom": 0.061, "dopants": {"Ba": {"effective_coordination_number": 5.31, "oxygen_bond_angstrom": 2.724, "share_of_its_oxygens_on_Si": 0.37, "share_of_its_oxygens_on_Hf": 0.68}, "Tl": {"effective_coordination_number": 2.14, "oxygen_bond_angstrom": 2.39, "share_of_its_oxygens_on_Si": 0.38, "share_of_its_oxygens_on_Hf": 0.62}}, "Si_O_Si_bridges": 44, "oxygens_on_one_Si": 8, "O_O_bonds": 0}, "structure_from_the_learned_potentials": {"cell_angstrom": [10.5, 10.5, 29.0], "elements": "O O O O O Si Si O Si Si Si O Si Si O O O Si O Si Si O O Si Si Si O O O O O Si O O O O O O O O Si O O O Si O O O O O O O O Si O O O Si Si O Si Si Si O Si O Si O O O O O Hf O O O Hf O Hf O O O O O O O Hf O O O Hf Hf O O O O Hf O O O O O O Hf Hf O Hf O Hf O O Hf O O Hf Hf O O Hf O Hf O Hf O Hf O Hf O O Hf O Hf O O Hf O O O O O O O Hf Hf O O Tl Ba Tl Tl Ba O O Ba O Tl Ba O", "tags": "10101100000011110010110100110001001100111010000101011100101101001011011021122222121211221221222121211111111222211122211221121112221212122121121111111111111111", "positions_angstrom": [[9.592, 7.212, 10.16], [6.463, 9.793, 5.041], [8.328, 5.736, 12.038], [7.145, 3.904, 5.422], [3.058, 6.323, 12.242], [9.426, 0.663, 8.837], [5.062, 9.721, 5.879], [4.737, 3.018, 5.965], [2.286, 0.317, 5.959], [1.471, 7.931, 7.228], [6.609, 5.971, 8.314], [3.157, 4.156, 7.695], [1.825, 6.456, 11.214], [9.573, 5.788, 10.992], [1.211, 8.146, 8.769], [5.613, 5.977, 12.361], [5.326, 6.929, 7.94], [5.747, 4.28, 6.157], [1.283, 8.025, 11.174], [3.699, 2.698, 7.155], [0.201, 8.402, 9.961], [4.308, 0.866, 13.276], [3.79, 0.089, 5.323], [4.432, 7.135, 12.716], [8.681, 3.822, 5.99], [6.807, 9.943, 8.309], [10.027, 9.885, 9.735], [3.935, 0.598, 18.323], [4.597, 8.189, 5.77], [6.177, 4.528, 7.708], [0.676, 4.201, 8.334], [3.832, 1.891, 9.883], [8.748, 3.639, 7.61], [8.982, 10.395, 5.102], [0.506, 5.63, 11.759], [6.745, 5.955, 9.929], [1.889, 9.407, 6.671], [8.011, 6.479, 7.594], [9.869, 2.081, 9.51], [7.79, 0.616, 8.894], [2.186, 4.326, 8.986], [4.516, 2.015, 8.374], [4.964, 2.194, 11.065], [9.978, 0.842, 7.318], [9.97, 1.032, 5.702], [5.452, 10.163, 7.418], [8.366, 7.775, 5.279], [2.712, 3.164, 10.016], [2.732, 6.909, 6.976], [9.369, 0.942, 18.062], [0.962, 0.732, 5.095], [1.557, 6.02, 20.012], [3.126, 0.511, 10.166], [0.812, 8.705, 18.049], [9.45, 2.54, 5.343], [2.49, 1.681, 6.832], [4.641, 8.368, 11.631], [7.912, 9.303, 5.62], [6.062, 9.026, 11.143], [7.165, 7.964, 11.682], [9.066, 6.73, 6.334], [6.935, 6.372, 11.487], [4.341, 6.862, 6.63], [4.889, 5.607, 5.725], [5.554, 1.272, 12.332], [9.337, 5.275, 5.652], [9.774, 3.577, 8.847], [6.359, 10.468, 11.763], [0.046, 7.358, 6.664], [2.241, 5.748, 9.801], [9.283, 4.532, 10.043], [7.828, 9.237, 7.254], [9.54, 9.492, 22.419], [4.058, 5.918, 20.302], [7.012, 9.26, 19.576], [0.153, 0.742, 22.139], [6.871, 7.742, 23.51], [5.72, 2.492, 23.949], [4.281, 2.49, 22.429], [2.912, 9.484, 23.891], [1.53, 9.42, 19.345], [0.468, 5.992, 23.955], [1.323, 4.209, 18.24], [5.721, 5.995, 23.949], [9.244, 4.321, 18.395], [8.995, 2.48, 20.226], [6.872, 4.243, 23.515], [2.911, 5.987, 23.903], [1.749, 7.362, 17.918], [0.153, 4.24, 22.142], [9.537, 2.492, 22.422], [2.965, 7.596, 19.78], [2.875, 0.74, 21.944], [5.4, 4.24, 22.133], [2.912, 2.482, 23.908], [5.761, 9.588, 16.641], [9.539, 5.992, 22.418], [4.014, 2.446, 20.23], [0.468, 2.489, 23.959], [9.381, 9.586, 20.369], [4.497, 2.449, 16.394], [10.31, 5.928, 16.474], [7.144, 6.36, 19.146], [2.4, 3.12, 16.589], [0.246, 0.904, 16.125], [9.866, 7.96, 18.413], [0.168, 5.907, 18.41], [5.402, 7.738, 22.124], [4.283, 5.988, 22.428], [2.878, 7.728, 21.943], [8.159, 2.496, 23.887], [8.372, 7.818, 19.843], [4.327, 7.886, 18.332], [6.521, 1.058, 18.652], [1.62, 7.737, 23.528], [1.618, 4.237, 23.535], [8.128, 4.242, 21.93], [1.975, 1.512, 15.313], [5.005, 2.441, 18.371], [8.128, 0.746, 21.93], [6.869, 0.743, 23.512], [9.393, 6.018, 20.296], [2.54, 0.754, 19.774], [8.159, 9.493, 23.88], [2.647, 4.289, 19.887], [1.388, 2.525, 20.234], [8.201, 0.602, 19.697], [2.876, 4.23, 21.951], [0.469, 9.49, 23.956], [4.285, 9.488, 22.421], [0.832, 9.513, 16.675], [1.62, 0.738, 23.53], [0.113, 2.878, 16.544], [0.156, 7.743, 22.134], [7.853, 4.555, 19.776], [5.72, 9.492, 23.942], [8.16, 5.996, 23.882], [3.709, 4.051, 18.163], [8.13, 7.74, 21.927], [6.463, 3.787, 18.629], [2.662, 4.555, 15.341], [5.398, 0.742, 22.127], [10.492, 2.62, 18.691], [5.326, 9.627, 18.533], [3.952, 9.494, 20.336], [6.557, 2.176, 13.212], [2.086, 0.164, 12.146], [6.992, 1.066, 15.7], [9.079, 1.994, 12.728], [1.407, 6.695, 14.976], [5.318, 5.919, 17.251], [9.335, 0.78, 14.814], [1.563, 1.429, 18.026], [3.559, 9.841, 15.374], [6.275, 9.078, 9.552], [8.863, 4.364, 15.803], [4.107, 3.653, 13.549], [4.386, 7.515, 14.232]]}, "structure_after_r2SCAN": {"cell_angstrom": [10.5, 10.5, 29.0], "elements": "O O O O O Si Si O Si Si Si O Si Si O O O Si O Si Si O O Si Si Si O O O O O Si O O O O O O O O Si O O O Si O O O O O O O O Si O O O Si Si O Si Si Si O Si O Si O O O O O Hf O O O Hf O Hf O O O O O O O Hf O O O Hf Hf O O O O Hf O O O O O O Hf Hf O Hf O Hf O O Hf O O Hf Hf O O Hf O Hf O Hf O Hf O Hf O O Hf O Hf O O Hf O O O O O O O Hf Hf O O Tl Ba Tl Tl Ba O O Ba O Tl Ba O", "tags": "10101100000011110010110100110001001100111010000101011100101101001011011021122222121211221221222121211111111222211122211221121112221212122121121111111111111111", "positions_angstrom": [[9.568, 7.266, 10.138], [6.463, 9.793, 5.041], [8.305, 5.818, 12.018], [7.145, 3.904, 5.422], [3.032, 6.403, 12.243], [9.418, 0.695, 8.834], [5.062, 9.721, 5.879], [4.737, 3.018, 5.965], [2.286, 0.317, 5.959], [1.471, 7.931, 7.228], [6.609, 5.971, 8.314], [3.157, 4.156, 7.695], [1.814, 6.503, 11.202], [9.546, 5.846, 10.969], [1.201, 8.154, 8.762], [5.588, 6.084, 12.383], [5.326, 6.929, 7.94], [5.747, 4.28, 6.157], [1.267, 8.071, 11.156], [3.699, 2.698, 7.155], [0.19, 8.438, 9.946], [3.999, 0.944, 13.14], [3.79, 0.089, 5.323], [4.394, 7.227, 12.741], [8.681, 3.822, 5.99], [6.807, 9.943, 8.309], [10.025, 9.917, 9.711], [3.522, 1.356, 18.019], [4.597, 8.189, 5.77], [6.177, 4.528, 7.708], [0.676, 4.201, 8.334], [3.759, 1.878, 9.84], [8.748, 3.639, 7.61], [8.982, 10.395, 5.102], [0.484, 5.678, 11.724], [6.731, 6.008, 9.931], [1.889, 9.407, 6.671], [8.011, 6.479, 7.594], [9.866, 2.11, 9.503], [7.784, 0.638, 8.864], [2.179, 4.337, 8.982], [4.516, 2.015, 8.374], [4.874, 2.211, 10.993], [9.978, 0.842, 7.318], [9.97, 1.032, 5.702], [5.452, 10.163, 7.418], [8.366, 7.775, 5.279], [2.642, 3.147, 9.991], [2.732, 6.909, 6.976], [8.917, 1.69, 17.794], [0.962, 0.732, 5.095], [1.115, 6.769, 19.718], [3.027, 0.502, 10.066], [0.392, 9.443, 17.779], [9.45, 2.54, 5.343], [2.49, 1.681, 6.832], [4.595, 8.431, 11.628], [7.912, 9.303, 5.62], [6.009, 9.115, 11.18], [7.132, 8.056, 11.688], [9.066, 6.73, 6.334], [6.9, 6.461, 11.491], [4.341, 6.862, 6.63], [4.889, 5.607, 5.725], [5.329, 1.348, 12.327], [9.337, 5.275, 5.652], [9.767, 3.605, 8.851], [6.225, 10.557, 11.843], [0.046, 7.358, 6.664], [2.246, 5.754, 9.807], [9.258, 4.596, 10.007], [7.828, 9.237, 7.254], [9.089, 10.26, 22.138], [3.618, 6.674, 20.018], [6.58, 10.016, 19.369], [-0.299, 1.51, 21.858], [6.42, 8.51, 23.229], [5.269, 3.26, 23.668], [3.829, 3.258, 22.149], [2.461, 10.252, 23.611], [1.107, 10.167, 19.065], [0.016, 6.761, 23.674], [0.897, 4.955, 17.958], [5.269, 6.764, 23.668], [8.823, 5.065, 18.089], [8.568, 3.251, 19.948], [6.421, 5.011, 23.234], [2.459, 6.755, 23.622], [1.333, 8.103, 17.637], [-0.298, 5.008, 21.862], [9.086, 3.26, 22.141], [2.535, 8.339, 19.491], [2.424, 1.509, 21.663], [4.949, 5.008, 21.852], [2.46, 3.251, 23.627], [5.422, 10.254, 16.457], [9.087, 6.76, 22.137], [3.583, 3.208, 19.94], [0.017, 3.258, 23.678], [8.961, 10.343, 20.082], [4.178, 3.246, 16.108], [9.927, 6.671, 16.165], [6.761, 7.12, 18.802], [2.002, 3.892, 16.364], [0.006, 1.625, 15.815], [9.442, 8.712, 18.114], [-0.264, 6.649, 18.115], [4.95, 8.506, 21.843], [3.832, 6.756, 22.148], [2.426, 8.496, 21.662], [7.708, 3.264, 23.606], [7.951, 8.574, 19.562], [3.885, 8.643, 18.035], [6.085, 1.792, 18.431], [1.169, 8.506, 23.248], [1.167, 5.005, 23.254], [7.677, 5.01, 21.649], [1.734, 2.226, 15.03], [4.607, 3.202, 18.087], [7.676, 1.514, 21.649], [6.418, 1.511, 23.232], [8.966, 6.78, 20.01], [2.127, 1.515, 19.483], [7.708, 10.261, 23.599], [2.218, 5.045, 19.607], [0.947, 3.277, 19.937], [7.78, 1.358, 19.456], [2.424, 4.998, 21.67], [0.018, 10.258, 23.675], [3.834, 10.257, 22.14], [0.461, 10.229, 16.395], [1.169, 1.506, 23.25], [-0.255, 3.587, 16.24], [-0.295, 8.511, 21.854], [7.443, 5.319, 19.484], [5.269, 10.26, 23.662], [7.709, 6.764, 23.601], [3.289, 4.802, 17.877], [7.679, 8.508, 21.646], [6.062, 4.532, 18.352], [2.211, 5.208, 15.028], [4.947, 1.51, 21.847], [10.052, 3.358, 18.4], [4.906, 10.374, 18.33], [3.517, 10.257, 20.05], [6.211, 2.34, 13.232], [1.821, 0.302, 11.973], [6.835, 1.669, 15.694], [8.61, 2.39, 12.46], [1.069, 7.357, 14.697], [4.939, 6.679, 16.863], [9.083, 1.403, 14.542], [1.132, 2.154, 17.744], [3.213, 10.243, 15.289], [6.252, 9.16, 9.587], [8.509, 5.082, 15.448], [3.709, 3.731, 13.499], [4.342, 7.656, 14.249]]}, "run_times": ["melt and quench of 2 cells with the learned potential PET-MAD, 64 runs (158 atoms): 1,939 to 5,186 s each on 4 vCPUs (AMD EPYC, Intel Xeon).", "r²SCAN relaxation, 123 runs (158 atoms): 122 to 1,612 s each on 16 vCPUs (AMD EPYC, Intel Xeon).", "HSE06 single point, 4 runs (158 atoms): 371 to 1,193 s each on 16 vCPUs (AMD EPYC, Intel Xeon)."]}